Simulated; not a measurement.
{"formula": "Sr2MoO5", "space_group": "P1", "property": "Seebeck coefficient against doping and temperature", "of": {"carriers": "holes"}, "method": {"name": "Boltzmann equation at a constant relaxation time, on r²SCAN's bands with spin–orbit coupling", "program": "The DFT code and BoltzTraP2 26.3.1", "known_error": "In our only tests with gaps over 1 eV in r²SCAN, on three oxides and TiCoSb, whose gaps reach 2.2 eV, it fell short of all 14 measured coefficients, typically by a third. Our checks add no k-points between the lines that a note describes, so a value can occasionally be off by several times what they show, above all where many bands cross near an edge, as in a supercell."}, "notes": ["Each mass is that of one parabolic band with as many holes and the same conductivity or Seebeck coefficient.", "While one sign of carrier conducts, the coefficient depends on how the relaxation time changes with energy, and not on its length. The second set of values has scattering in proportion to the density of states, which in doped crystals missed measurements by more, nearly always falling short, and sometimes had the wrong sign.", "Doping only moves the Fermi level in the static crystal's bands, which is crude at 10²¹ per cm³. Phonon drag and polarons are left out, and whether the crystal can be so doped or so heated isn't calculated.", "The remaining notes are on the crystal's structure and ground state.", "The gap in r²SCAN is typically 20 to 30% too narrow, by our tests."], "caution": "Some of these results are doubtful; see the notes after them.", "values": {"net_doping_per_cm3": [1e+18, 1e+19, 1e+20, 1e+21], "seebeck_coefficient_microvolt_per_K": {"300 K": [786, 587, 388, 184], "600 K": [825, 627, 428, 228], "900 K": [856, 658, 459, 260]}, "seebeck_coefficient_with_scattering_by_density_of_states_microvolt_per_K": {"300 K": [794, 595, 396, 193], "600 K": [840, 642, 443, 244], "900 K": [876, 678, 479, 281]}, "seebeck_coefficient_by_axis_microvolt_per_K": {"best conducting": {"300 K": [785, 587, 388, 184], "600 K": [824, 626, 427, 227], "900 K": [854, 656, 458, 258]}, "second": {"300 K": [781, 583, 385, null], "600 K": [null, null, null, null], "900 K": [null, null, null, null]}, "third": {"300 K": [852, 653, 455, 256], "600 K": [889, 690, 492, 292], "900 K": [924, 726, 527, 329]}}, "conductivity_over_relaxation_time_1e18_per_ohm_m_s": {"300 K": [0.0024, 0.024, 0.23, 2.2], "600 K": [0.0015, 0.015, 0.15, 1.4], "900 K": [0.001, 0.01, 0.1, 0.99]}, "conductivity_over_relaxation_time_by_axis_1e18_per_ohm_m_s": {"best conducting": {"300 K": [0.0069, 0.069, 0.69, 6.5], "600 K": [0.0043, 0.043, 0.43, 4.0], "900 K": [0.003, 0.03, 0.3, 2.9]}, "second": {"300 K": [9.5e-05, 0.00095, 0.0094, null], "600 K": [null, null, null, null], "900 K": [null, null, null, null]}, "third": {"300 K": [4.1e-05, 0.00041, 0.0041, 0.043], "600 K": [4.4e-05, 0.00044, 0.0044, 0.044], "900 K": [4.2e-05, 0.00042, 0.0042, 0.042]}}, "fermi_level_below_the_valence_band_top_eV": {"300 K": [-0.19, -0.13, -0.07, -0.01], "600 K": [-0.43, -0.31, -0.19, -0.06], "900 K": [-0.68, -0.5, -0.32, -0.13]}, "conductivity_mass_in_electron_masses": {"300 K": [12, 12, 12, 13], "600 K": [19, 19, 19, 20], "900 K": [27, 27, 27, 29]}, "seebeck_mass_in_electron_masses": {"300 K": [9.6, 9.6, 9.5, 8.4], "600 K": [6.5, 6.5, 6.5, 6.1], "900 K": [5.5, 5.5, 5.5, 5.3]}, "highest_power_factor_over_relaxation_time_1e10_W_per_m_K2_s": {"300 K": 7.5, "600 K": 7.2, "900 K": 6.7}, "doping_at_that_power_factor_per_cm3": {"300 K": 9e+20, "600 K": 1e+21, "900 K": 1e+21}, "seebeck_coefficient_at_that_power_factor_microvolt_per_K": {"300 K": 195, "600 K": 228, "900 K": 260}, "gap_of_these_bands_eV": 2.16}, "structure": {"cell": {"a": 4.094, "b": 11.025, "c": 11.653, "alpha": 90.01, "beta": 90.03, "gamma": 90.13}, "sites": [["Sr", "1a", 0, 0, 0], ["Sr", "1a", 0.0018, 0.4998, 0.9296], ["Sr", "1a", 0.0087, 0.0083, 0.6485], ["Sr", "1a", 0.4815, 0.2941, 0.5], ["Sr", "1a", 0.4857, 0.2852, 0.1486], ["Sr", "1a", 0.4863, 0.7937, 0.43], ["Sr", "1a", 0.4991, 0.7855, 0.7813], ["Sr", "1a", 0.9906, 0.5084, 0.2809], ["Mo", "1a", 0.4266, 0.7272, 0.0953], ["Mo", "1a", 0.5748, 0.2271, 0.8344], ["Mo", "1a", 0.9138, 0.0664, 0.3347], ["Mo", "1a", 0.9155, 0.5668, 0.5953], ["O", "1a", 0.001, 0.8996, 0.8266], ["O", "1a", 0.0043, 0.2211, 0.8363], ["O", "1a", 0.4843, 0.0722, 0.3364], ["O", "1a", 0.486, 0.5731, 0.5936], ["O", "1a", 0.4944, 0.3943, 0.3265], ["O", "1a", 0.4941, 0.1672, 0.6947], ["O", "1a", 0.4956, 0.1366, 0.9606], ["O", "1a", 0.5008, 0.8846, 0.0755], ["O", "1a", 0.5019, 0.3845, 0.8539], ["O", "1a", 0.5049, 0.6365, 0.9692], ["O", "1a", 0.5056, 0.6674, 0.235], ["O", "1a", 0.507, 0.8942, 0.6032], ["O", "1a", 0.9861, 0.4092, 0.5759], ["O", "1a", 0.9912, 0.3993, 0.1029], ["O", "1a", 0.9888, 0.9092, 0.3545], ["O", "1a", 0.9917, 0.1572, 0.4608], ["O", "1a", 0.9939, 0.6569, 0.4688], ["O", "1a", 0.9969, 0.7211, 0.0933], ["O", "1a", 0.9951, 0.1265, 0.1951], ["O", "1a", 0.9984, 0.6268, 0.7348]], "relaxed_in": "r²SCAN", "starting_structure": "a calculated one from the Alexandria database"}, "ground_state": {"method": "r²SCAN", "program": "dft", "energy_above_hull_meV_per_atom": 69, "magnetic_order": "none"}, "notes_on_the_results": {"notes": ["The holes are so heavy that they may hop rather than move in bands, which the calculation assumes.", "The bands have a gap of 2.16 eV, against a gap of 2.17 eV without spin–orbit coupling.", "Within 0.3 eV of their top, the valence bands have maxima at the zone-boundary point k = (0.5, −0.5, 0) (one valley, shared by 5 bands of one spin), at the zone-boundary point k = (0.5, 0, 0) (one valley, in one spin–orbit branch, 0.02 eV lower), at the zone-boundary point k = (0.5, 0, −0.5) (one valley, 0.02 eV lower), at the zone-boundary point k = (0.5, 0, 0) (one valley, 0.15 eV lower) and further off at other points. Here k is in the reciprocal axes of the conventional cell. Valleys with a barrier of under 15 meV between them count as one. Where the coupling parts the spins, a valley that is named for a point may lie beside it. Where two bands cross, the interpolation can make the crossing look like a valley.", "The sums count the calculated bands' states within 1.2 eV of the band edges, with BoltzTraP2's limit on the Fermi function's argument (fd._FD_XMAX) set to 60. For the second set, our script finds the mean squared velocity at each energy in bins of 0.005 meV, on up to eight randomly shifted k-meshes.", "BoltzTraP2 interpolated the bands from 484 k-points that symmetry leaves distinct, and misses further points near the edges by about 1 meV. The crystal's lattice planes lie up to 11.7 Å apart, so each k-point near a band edge was put on a line of 16 across the zone, at right angles to those planes. As a check, the sums were repeated with lines of half as many, and with a Fourier series that is smoother from one line to the next, each time with other random shifts. That changes the given tables of Seebeck coefficients and conductivities by 5% or less, with a coefficient's size taken as at least 86 μV/K and at most 500. Any that it changes by over 5%, or doesn't give, is null, as is an axis's coefficient wherever its conductivity is. So is any mass or power factor that rests on one, or itself changes by over 10%, or whose best doping isn't settled.", "The values without an axis are for grains of all orientations side by side. In so low a symmetry the axes are the conductivity's principal ones, which are found anew at each doping and temperature. It can conduct under 5% as well along the second and along the third as it does at best, so the coefficient there is of little use.", "The highest power factor is sought among the dopings of 10¹⁷ to 10²¹ per cm³ that give the coefficient the carriers' own sign, and leave the Fermi level within 0.5 eV of the gap. At 600 and 900 K it is still rising at one of those limits."]}, "run_times": {"this_property": ["r²SCAN+SOC single point with band energies, 2 runs (32 atoms, 16 k-points): 58 s (bands at 42 k-points) and 3.2 min (bands at 71 k-points) on 16 vCPUs.", "r²SCAN+SOC single point with band energies, 3 runs (32 atoms, 16 k-points, bands at 139 k-points): 7.7 to 33 min each on 16 vCPUs (Intel Xeon), summing to 51 min.", "BoltzTraP2, band interpolation and Boltzmann transport, 3 runs (32 atoms, 40 bands): from 22 s (244 irreducible k-points) to 40 s (484 irreducible k-points) on 4 vCPUs (AMD EPYC), summing to 91 s.", "BoltzTraP2, band interpolation and search for valleys (32 atoms, 40 bands, 73 irreducible k-points): 4 s on 4 vCPUs (AMD EPYC).", "Together these used 15 vCPU-hours."]}}